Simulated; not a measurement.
{"formula": "Hf2Co2Ir2GaAl", "space_group": "P-4m2", "property": "magnetic ground state among collinear orders", "method": {"name": "r²SCAN", "program": "dft", "known_error": "On metals of V to Ni other than oxides and halides in our tests, it told rightly whether a magnet has a net moment or is an antiferromagnet in 82 of 96, made strong magnets' net moments 14% too large on average, and gave moments to 13 of 22 that have no magnetic order. Its competing phases and elements may have used any of our builds. Put on one zero, their energies agreed within 0.13 meV per atom in nine of ten, but about one magnetic run in fifty ended in another state."}, "notes": ["The moments are spins alone, and a site's is that within a sphere whose radius is about 0.4 of its atom's shortest bond.", "The values with spin–orbit coupling rest on a further run, with no atom moved and the spins started along c. All the others leave it out.", "Plain r²SCAN's moments in the antiferromagnetic metals that we tested were about right where the measured ones are large, but 1 to 2 μB too high where those are about 2 μB or less. Plain r²SCAN also gives moments, small or large, to many metals that have no magnetic order."], "caution": "Some of these results are doubtful; see the notes after them.", "structure": {"cell": {"a": 4.378, "c": 6.197}, "sites": [["Hf", "1a", 0, 0, 0], ["Hf", "1c", 0.5, 0.5, 0.5], ["Co", "2g", 0, 0.5, 0.2505], ["Ir", "2g", 0, 0.5, 0.7469], ["Ga", "1b", 0.5, 0.5, 0], ["Al", "1d", 0, 0, 0.5]], "relaxed_in": "r²SCAN", "starting_structure": "a calculated one from the Open Quantum Materials Database"}, "values": {"magnetic_order": "antiferromagnetic", "kind_of_order_is_decided_in_this_method": true, "net_moment_μB_per_formula_unit": 0.0, "site_moments_μB": {"Co": [1.45, -1.45], "Ir": [0.09, -0.09]}, "with_spin_orbit": {"sizes_of_spin_moments_μB": {"Co": 1.46}}, "without_it_on_the_same_k_points": {"sizes_of_spin_moments_μB": {"Co": 1.45}}, "list_of_orders": [{"order": "the ground state's order (spins opposed in 2/3 of the Co–Co pairs at 4.38 Å and none at 6.19 Å)", "energy_meV_per_magnetic_atom": -24}, {"order": "parallel spins", "energy_meV_per_magnetic_atom": 0}, {"order": "spins opposed in 2/3 of the Co–Co pairs at 4.38 Å and 1/3 at 6.19 Å", "energy_meV_per_magnetic_atom": 47}, {"order": "spins opposed in 1/3 of the Co–Co pairs at 4.38 Å and 1/3 at 6.19 Å", "energy_meV_per_magnetic_atom": 48}]}, "ground_state": {"method": "r²SCAN", "program": "dft", "energy_above_hull_meV_per_atom": 0}, "notes_on_the_results": {"notes": ["By their coarse meshes of k-points, the list's energies can be several meV off.", "Spins are opposed in 2/3 of the Co–Co pairs at 4.38 Å and in none at 6.19 Å. The spins form alternating (001) layers, 3.1 Å apart.", "This is the lowest state found from nine collinear starts. The list's distances and energies, per Co, are from rougher runs with fewer k-points, on the structure relaxed from parallel spins. With the two compared states relaxed and with the full k-points, this state lies 33 meV per Co below parallel spins. The list leaves out further states, from +53 up."]}}